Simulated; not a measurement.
{"formula": "Ba4PtGa4", "space_group": "P4_2/nmc", "property": "magnetic ground state among collinear orders", "method": {"name": "r²SCAN", "program": "dft", "known_error": "On metals with no moment on V to Ni or in an f shell in our tests, it told rightly whether a magnet has a net moment or is an antiferromagnet in 4 of 7, gave moments to 7 of 18 that have no magnetic order, and made weak magnets' moments several times too large. Its competing phases and elements may have used any of our builds. Put on one zero, their energies agreed within 0.13 meV per atom in nine of ten, but about one magnetic run in fifty ended in another state."}, "notes": ["The values leave out spin–orbit coupling."], "values": {"magnetic_order": "none", "kind_of_order_is_decided_in_this_method": true, "net_moment_μB_per_formula_unit": 0.0}, "structure": {"origin_choice": 2, "cell": {"a": 9.504, "c": 6.487}, "sites": [["Ba", "8g", 0.25, 0.0431, 0.0808], ["Pt", "2a", 0.75, 0.25, 0.75], ["Ga", "8g", 0.25, 0.6, 0.6081]], "relaxed_in": "r²SCAN", "starting_structure": "a calculated one from the Alexandria database"}, "ground_state": {"method": "r²SCAN", "program": "dft", "energy_above_hull_meV_per_atom": 68}, "notes_on_the_results": {"notes": ["No moments survive from a start with parallel spins."]}}